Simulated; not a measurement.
{"formula": "C2H14F2Fe2N2O10S2", "space_group": "P-1", "property": "effective masses", "method": {"name": "r²SCAN+U+rVV10 without spin–orbit coupling or phonons, as the bare bands' conductivity masses, averaged over each edge's carriers at 300 K", "program": "The DFT code and BoltzTraP2 26.3.1"}, "notes": ["A carrier's mass is the harmonic mean over directions.", "The distance to the next band is the least at one k-point, among the states within 0.1 eV of the edge.", "A density-of-states mass is that of one band with both spins which would hold as many carriers.", "The moments are held in their order, which a real crystal may have lost at 300 K. Another order, even of nearly the same energy, can halve or double a heavy mass.", "Values are capped at 50 mₑ. A heavier mass is only rough, and the interpolation's noise can make it far too light.", "These masses can depend strongly on the U, and with the same U two codes differed by a quarter in one of our tests. Real carriers in such a crystal may hop as small polarons, which are left out.", "Coordinates of k are in the reciprocal axes of the conventional cell.", "The remaining notes are on the crystal's structure and ground state.", "In our tests on oxides, the gap in r²SCAN with a U missed measured ones by 0.5 eV on average, and was about as often too wide as too narrow.", "r²SCAN+U+rVV10 can choose the wrong magnetic order, or give one to a crystal that really has none."], "caution": "Some of these results are doubtful; see the notes after them.", "values": {"electron_mass_mₑ": "over 50", "electron_masses_by_direction_mₑ": {"at 8° from [110]": "over 50", "at 21° from the normal to the bc plane": "over 50", "normal to the ab plane": "over 50"}, "electron_mass_within_layers_mₑ": "over 50", "electron_density_of_states_mass_mₑ": 20, "effective_density_of_conduction_states_at_300_K_per_cm3": 2.3e+21, "conduction_bottom_at": "zone-boundary point k = (0, 0.5, 0.5)", "distance_to_the_next_conduction_band_of_its_spin_eV": 0.04, "distance_to_the_conduction_bottom_of_the_other_spin_eV": 0.01, "hole_mass_mₑ": "over 50", "hole_masses_by_direction_mₑ": {"at 14° from a": "over 50", "at 9° from [1−11]": "over 50", "at 24° from [1−1−1]": "over 50"}, "hole_mass_within_layers_mₑ": "over 50", "hole_density_of_states_mass_mₑ": 27, "effective_density_of_valence_states_at_300_K_per_cm3": 3.5e+21, "valence_top_at": "zone-boundary point k = (0, 0, 0.5)", "distance_to_the_next_valence_band_of_its_spin_eV": 1.33, "distance_to_the_valence_top_of_the_other_spin_eV": 0.03}, "structure": {"cell": {"a": 4.958, "b": 7.272, "c": 9.082, "alpha": 72.37, "beta": 85.72, "gamma": 72.39}, "sites": [["N", "2i", 0.0864, 0.219, 0.5484], ["H", "2i", 0.07, 0.7882, 0.5175], ["H", "2i", 0.1106, 0.1062, 0.652], ["H", "2i", 0.1922, 0.5613, 0.3651], ["H", "2i", 0.1673, 0.4176, 0.6538], ["H", "2i", 0.277, 0.194, 0.4919], ["H", "2i", 0.4602, 0.9494, 0.1695], ["H", "2i", 0.4708, 0.7414, 0.1533], ["Fe", "1a", 0, 0, 0], ["Fe", "1c", 0, 0.5, 0], ["C", "2i", 0.0091, 0.4187, 0.5762], ["O", "2i", 0.2874, 0.9033, 0.8256], ["O", "2i", 0.2483, 0.3133, 0.2056], ["O", "2i", 0.3548, 0.5477, 0.8524], ["O", "2i", 0.343, 0.8613, 0.1746], ["O", "2i", 0.3887, 0.7834, 0.6014], ["S", "2i", 0.4456, 0.7267, 0.77], ["F", "2i", 0.0856, 0.2577, 0.9263]], "relaxed_in": "r²SCAN+U+rVV10 (U = 2.5 eV on Fe)", "starting_structure": "a measured one from the Crystallography Open Database"}, "ground_state": {"method": "r²SCAN+U+rVV10", "program": "dft", "energy_above_hull_meV_per_atom": 52, "magnetic_order": "ferrimagnetic"}, "notes_on_the_results": {"notes": ["Electrons, whose edge lies at the zone-boundary point k = (0, 0.5, 0.5): 66 mₑ at 8° from [110], 78 at 21° from the normal to the bc plane and 650 normal to the ab plane, with a harmonic mean of 100. Within the layers the mass runs from 66 mₑ at 7° from [110] to 78 at 21° from the normal to the bc plane, with a harmonic mean of 71. Their density-of-states mass, that of one band with both spins which would hold as many carriers as all their valleys do, is 20.1 mₑ. At the edge's own wavevector, the next band of its spin lies 0.10 eV higher. Among the states within 0.1 eV of the edge, that vertical distance falls to about 0.04 eV. The other spin's edge lies about 0.01 eV higher.", "Holes, whose edge lies at the zone-boundary point k = (0, 0, 0.5): 730 mₑ at 14° from a, 1400 at 9° from [1−11] and 7800 at 24° from [1−1−1], with a harmonic mean of 1400. Within the layers the mass runs from 750 mₑ at 3° from a to 5200 at 17° from the normal to the ac plane, with a harmonic mean of 1300. Their density-of-states mass, that of one band with both spins which would hold as many carriers as all their valleys do, is 26.7 mₑ. At the edge's own wavevector, the next band of its spin lies 1.67 eV lower. Among the states within 0.1 eV of the edge, that vertical distance falls to about 1.33 eV. The other spin's edge lies about 0.03 eV lower.", "The remaining notes are on the crystal's structure and ground state.", "Its opposed Fe moments are equal, as in an antiferromagnet, and it counts as ferrimagnetic only because no symmetry relates their sites."], "on_the_method": {"known_error": "We have no test on magnets or on bands as narrow as its electrons' and holes', whose masses depend strongly on the functional and the U, and whose real carriers often hop as small polarons."}}, "run_times": {"this_property": ["r²SCAN+U+rVV10 single point with band energies, 5 runs (34 atoms, 140 k-points, spin-polarised): from 26 s (bands at 1 k-point) to 61 s (bands at 320 k-points) on 16 vCPUs (AMD EPYC), summing to 4.0 min.", "BoltzTraP2, band interpolation and Boltzmann transport (34 atoms, 8 bands, 206 irreducible k-points): 5 s on 4 vCPUs (AMD EPYC).", "Together these used 64 vCPU-minutes."]}}